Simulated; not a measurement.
{"film": "Co", "face": "Co(0001)", "precursor": "CoCp2", "co_reactants": ["(CH3)2NNH2"], "abbreviations": {"CpH": "cyclopentadiene, C5H6", "Cp": "cyclopentadienyl, C5H5"}, "about": "A calculated cycle of thermal atomic layer deposition (ALD), in growth on one face of the film itself, so it says nothing of nucleation on another material. Its values are calculated, and use a measurement only where they say so. The precursor and the process may never have been tried, and volatility wasn't calculated. * marks an adsorbed species, (g) a gas and (s) a solid. Formulas show which atoms are joined, and no multiple bonds.", "caveat": "In rev-vdW-DF2's tests of this slab with Cl, CO and an adatom, a finer k-mesh than the energies' moved an energy of adsorption by up to 0.02 eV (1.2%), a wider cell (where the site was the same) by 0.01 eV (0.7%), and more held layers by 0.02 eV (0.9%), where the percentages are of those energies' mean size. r²SCAN+rVV10 makes the clean slab a stronger magnet than rev-vdW-DF2 does (1.80 μB an atom against 1.67), and can stand apart on it: counted from CH₄ and H₂, it puts a C atom 0.67 eV higher, against at most 0.13 on the pure metals without spin.", "series": ["Thermal ALD on Co(0001) with (CH3)2NNH2, in which the metal's precursor changes", "Thermal ALD on Co(0001) from CoCp2, in which the co-reactant changes", "Thermal ALD from CoCp2 and (CH3)2NNH2, in which the film or its face changes"], "conditions": "CoCp2 at 10 Pa for 2 s, then (CH3)2NNH2 at 100 Pa for 10 s, each followed by 5 s in vacuum.", "method": {"slab": "The slab was cut from the crystal at rev-vdW-DF2's lattice (a = 2.478, c = 4.003 Å), and is 6.0 Å thick, with its lowest 50% of atoms held. It's a magnet in rev-vdW-DF2, with up to 1.7 μB on an atom, and the learned potentials that proposed its structures take no spin.", "dft": "Plane-wave PAW DFT in our DFT code. Each adsorbed fragment and each step was calculated alone on a slab about 11 to 14 Å wide. Learned potentials proposed poses and paths, and rev-vdW-DF2 gave the structures and the adsorbates' harmonic vibrations. r²SCAN+rVV10, optB88-vdW and RPBE are single points on those. optB88-vdW is close kin to rev-vdW-DF2, so their agreement shows little. RPBE has no dispersion, and can leave a molecule unbound on those structures, which acts as a false barrier to its landing, so its kinetics means little for bulky precursors.", "network": "The steps were listed by rule: the loss of each ligand, the scissions of small fragments, chosen transfers of H and of ligands, and the ways to volatile products. A step outside that list may be faster. A metal complex or silane that any of our cycles doses is taken only in the pose in which it lands, even where a step makes it on the face. Some have a form that is lower by 0.2 to about 2 eV, so such a step can be far too slow. A larger ligand breaks down only by the one or two routes that a rough search with the learned potential PET-MAD found easiest, and takes H in one order. That choice matters: for one Ru precursor, adding other cycles' carbon fragments cut the growth 7 to 600 times, and the precursor's own deposition thousands of times.", "rates": "Harmonic transition-state theory, on the adsorbates' own modes less a saddle's lowest, with those under 50 cm⁻¹ raised to that, and ideal gases with their full entropy. There's no tunnelling, and equivalent paths count once. Diffusion and a molecule's landing in its adsorbed state are assumed to have no barrier. An atom joins or leaves a solid, with no barrier, as a bare adatom. On a flat face a lone one usually lies well above the solid, so the last ligand may leave more easily at a real step or island. A metal atom can also do so with one of the face's O, as at a kink, and in a further run with one halogen. Either can give etching, which may or may not be real. Where DFT's layers of a compound film's own elements, or of Al or Zn, gather into islands, atoms also pass straight between those and the solids, which can speed etching as well as growth, though a step's values are a lone adatom's. Other atoms first have to leave theirs.", "simulation": "Our own mean-field rate equations, with 15 sites a nm² and nothing fitted to measurements, ran from the clean face for up to 100 cycles. Residues can go on building up for thousands, so even a growth that isn't marked as still changing may later fall, or stop. By-products never return, one with a metal, Si or B but no C or H leaves no faster than its vapour pressure in that functional allows (where it isn't also a reactant, and the calculated solids and 100 Pa of O2 can make it up; RPBE's is often many powers of ten above the others', and can give false etching), and the face keeps its structure. In a cycle, residues stay on top and block the face, and a solid that their chemical potentials favour is only noted. The precursor was also run by itself, on the steps that all its cycles on this face share, and once more with its metal's carbides, nitrides, oxides and phosphides free to grow and one atomic layer of the film within reach. Any carbon of its own can also become graphite, with no barrier, in a third such run, and in no other. In those three its own O, and its N except on a nitride, are crowded as its other fragments are. No other solid has a surface of its own, so the model can miss the growth of an oxide that ends a real window. The cycles ended sooner only where they repeated exactly, or were very slow to integrate. Any others are marked as still changing if their deposit varied by over 5% plus 0.005 atoms a nm² in the last 30, unless they swing. A swing's mean can depend on the time steps. Bare foreign adatoms that are under 1e-20 a site name no solid, unless the face also holds islands of them, or bare carbon chains.", "crowding": "A fragment's binding weakens as in DFT's layers of it, or of one with the same two or more atoms other than H, and steeply beyond the densest, which a small cell can make too sharp for a large ligand. Any other, and NH3, is raised by the layer's spreading pressure times its van der Waals footprint, and if it's volatile by at most its binding. Any attraction in DFT's layers is left out, unless single atoms gather into islands. A gas with a calculated vapour pressure counts as volatile above 1e-4 Pa, a sharp switch that can itself start or stop the growth. Only this cycle's own layers lend their curves, so another cycle on this face may crowd the same fragment differently. A molecule that may lie on top of the layer takes almost no room, so one that evaporates slowly can pile up past a layer. A metal complex's saddle is raised as its reactants are, and any other by the mean of its two sides. There are no hydrogen bonds between unlike species, so NH3 and H2O are hindered too much. In 5678 of our rev-vdW-DF2 calculations of a fragment or a saddle in a layer of another, made after this rule was chosen, the mean rise was 0.52 eV, and 0.80 eV by this rule, whose mean error was 0.50 eV (77% of the rises' mean size). 40% of those layers were of O, CO, Cl or F, and 75% on pure metals. A full layer can jam, since a step's products need their whole size in it, which can give a false lack of growth. Growth can be very sensitive to those sizes: making one residue 7% smaller cut one cycle's a hundredfold, and giving fragments that differ only in H their own sizes, in place of one, moved some onsets by over 200 K, in several functionals alike. The model also assumes that H crowds only H, that bare metal atoms crowd only each other, that a co-reactant's own O, N, halogen, Si, B, Al or Zn species crowd only each other (but for O beside a halide or oxide precursor), and that all the rest crowd each other. In DFT's layers those groups do crowd each other. The assumption stands in for a real layer's defects and for reactions on top of it, so the groups' amounts can add up to more than a real face holds. One further run has a single group. Where a layer was calculated in two cells, and its lone fragment binds more strongly in the wider one than in the narrower, that gain is left out, as is any smaller repulsion."}, "checks_against_measurements": ["This model missed our pass mark against published processes (70% of each outcome right, and temperatures within 50 K, better than guessing their median and 75% in order). So did an earlier version, whose cases guided its changes. It ran at its own doses, on flat faces, and is fitted to no case, but wasn't built blind to any. Growth counted, self-limited or not, at any temperature that the paper tried, unless one foreign solid stayed favoured. The figures are rev-vdW-DF2's. Its new cases are too few for a pass. Of 6 processes that grew the metal, it grew it in 3, but all of those are just old cases with one more dose. In 6 that grew an oxide or a nitride, it grew no metal, but nothing else either. For 7 precursors, its temperatures of decomposition were a mean 219 K from the published ones (42% of the absolute temperature; +162 K with its sign), or 120 K (23%; +40 K) if their carbon can become graphite, against 85 K for guessing their median. Many of the published ones are only upper bounds, and one is disputed. On the old cases, which are no test of the changes, it grew the metal in 19 of the 24 that did (RPBE in 4, and rev-vdW-DF2 in 2 if every adsorbate crowds every other), and wrongly in 3 of the 11 that didn't. It was off by 78 K (16%; +58 K) in 18 lowest reported temperatures of growth, against 47 K for guessing, and by 267 K (50%; +255 K) in 8 of decomposition, or 126 K (24%; +37 K) with graphite, against 86 K. Temperatures outside 50 to 650 °C count as those ends, and without graphite 9 of the 15 precursors didn't decompose below 650 °C. Most of the processes that grew the metal burn the ligands of Ru, Rh or Ir, and none confirms the model's growth from a chloride, or of a silicide or an aluminide.", "The model also missed our pass mark on published processes for Co, Cu, Ni, Pt, W and four nitrides, with no silicide or aluminide among them. They were listed beforehand, but the model was then changed after runs on closely related cycles, and a few weren't calculated. In rev-vdW-DF2 it grew the metal in 13 of 15 that did (7 if every adsorbate crowds every other, and 4 in RPBE), though two of those were only a Cu precursor's own decomposition. The count stayed at 13 until more of nitrogen's steps were added, which made it 14, but that came after these results had been seen, so the gain is no test. It grew the metal in just 2 of 12 more that had been set aside as poorer tests. It grew a conducting nitride in 2 of 10 that did, and only from 450 °C. Of 28 that gave an oxide, another nitride or nothing, it wrongly grew the conductor in 11 (4 with that crowding), and nothing in 14. With O₂ or O₃ as the only co-reactant, all 12 processes of Co, Cu, Ni and W really gave oxides, but it gave the metal in 7. It was off by a mean 122 K (23% of the absolute temperature; +89 K with its sign) in 11 lowest reported temperatures of growth, most of all on the nitrides, against 79 K for guessing their median. In 11 temperatures of decomposition, many only bounds and none on Cu or Ni, it was off by 264 K (51%; +264 K), or 135 K (26%; +84 K) with graphite, against 66 K. Those figures count as 650 °C the 2 that didn't grow below that, and the 7 that didn't decompose (1 with graphite).", "Against the tabulated enthalpies of 26 whole reactions of 12 precursors (halides, carbonyls and RuO₄), for each molecule of precursor, the mean absolute error was 1.57 eV (47% of the mean size) in rev-vdW-DF2, 1.59 (47%) in r²SCAN+rVV10, 1.94 (57%) in optB88-vdW and 1.76 (52%) in RPBE. Every one was too far uphill in every method, so the methods' spread doesn't show this error. VASP repeated three of them in all but RPBE, and was a further 0.05 to 0.36 eV uphill (2% to 13% of the error). In rev-vdW-DF2, 93 differences between them of over 0.3 eV (5.1 on average) were 15% off, and 95% had the right sign. So rev-vdW-DF2 missed our pass mark (0.5 eV and 15%). For 3 that burn two precursors' ligands, the mean absolute error was 5.53 eV (8.9% of the mean size) in rev-vdW-DF2, 4.46 (7.1%) in r²SCAN+rVV10, 5.67 (9.1%) in optB88-vdW and 4.88 (7.8%) in RPBE. So rev-vdW-DF2 missed our pass mark (the same).", "Against 15 barriers of small molecules on Ru, Rh, Ir and NiAl, derived from measurements (three are those of functionals that match molecular beams, one of them RPBE), the mean absolute error was 0.41 eV (46% of the mean size) in rev-vdW-DF2, 0.50 (55%) in r²SCAN+rVV10, 0.35 (39%) in optB88-vdW and 0.16 (18%) in RPBE. On average rev-vdW-DF2 put the 7 from the gas 0.56 eV (77%) too low, the 5 splittings on the surface 0.29 eV (31%) too low and the 3 recombinations 0.28 eV (22%) too high. In rev-vdW-DF2, 29 differences between them of over 0.2 eV (0.87 on average) were 58% off, and 86% had the right sign. So rev-vdW-DF2 missed our pass mark (0.2 eV and 25%, with differences under 50% off and 85% right in sign). RPBE met it. Trends between faces are barely tested. No measured case had a halogen, a precursor or a large ligand, or was on Mo or a silicide.", "Against 9 binding energies of H, O and small molecules on Ru, Rh and Ir, derived from measurements, the mean absolute error was 0.33 eV (29% of the mean size) in rev-vdW-DF2, 0.49 (43%) in r²SCAN+rVV10, 0.33 (29%) in optB88-vdW and 0.29 (25%) in RPBE. In rev-vdW-DF2, all of them were too strong. RPBE's error is mostly that of NH₃ and two alkanes, which it binds too weakly or not at all. In rev-vdW-DF2, 7 differences between them of over 0.2 eV (0.61 on average) were 25% off, and 100% had the right sign. So rev-vdW-DF2 missed our pass mark (0.2 eV and 25%, with differences under 50% off and 85% right in sign). Trends between faces are barely tested. No measured case had a halogen, a precursor or a large ligand, or was on Mo or a compound."], "this_network": {"fragments": 79, "steps": {"with a saddle": 116, "with an estimated top": 2, "left out for want of a value": 1}, "layers": 13, "left_out": ["CH3NH2* → CH3* + NH2*"]}, "how_steps_are_given": "Each functional's list is the reaction energy and the barrier (electronic, in eV), and log10 of the rate constant per second at 200, 300 and 400 °C. All are for the bare face, and count from reactants that lie apart, so crowding changes them. A rate is the constant times each reactant's coverage, and a landing's is for one site at its dose's pressure. The bonds and the prefactor are rev-vdW-DF2's, and the prefactor goes with the electronic barrier at 300 °C. The lists of fastest steps rank only scissions, chosen transfers and desorption, and not additions or most other reverse steps, which may be faster.", "cycle": {"simulation": "rev-vdW-DF2's at 400 °C", "outcome": "no growth of Co, with solid C favoured", "route": "A closed route for one unit of film, which doesn't run at any useful rate. It's pieced together from the commonest steps in any of that simulation's cycles, with a preference for taking up a co-reactant and for ordinary by-products.", "net": {"reaction": "CoCp2(g) + 1/3 (CH3)2NNH2(g) → Co(s) + 2 CpH(g) + 2/3 HCN(g)", "electronic energy, and free energy at 200, 300 and 400 °C with each gas at 1 bar, in eV": {"rev-vdW-DF2": [0.64, -0.48, -0.69, -0.9], "r²SCAN+rVV10": [0.87, -0.25, -0.46, -0.67], "optB88-vdW": [0.54, -0.58, -0.79, -0.99], "RPBE": [0.27, -0.85, -1.06, -1.26]}, "agreement": "The functionals agree on the sign at 300 °C, where they differ by up to 0.60 eV, or 80% of its mean size.", "by_other_methods": {"about": "Enthalpy at 298 K, partly from measurement. The gases and the solid's free atoms are in each method, in Gaussians, with rev-vdW-DF2's vibrations. The atoms condense by their elements' measured enthalpies of sublimation (CRC Handbook, 2000), and a compound forms from its elements in rev-vdW-DF2. It has no spin–orbit coupling, whose lowering of a heavy atom would put deposition further downhill. No rate or simulation uses it. Against the tabulated enthalpies of 12 reductions of gaseous halides and oxides by H₂, the mean absolute error was 0.46 eV (20% of the mean size) in ωB97M-V, 0.55 (23%) in ωB97M(2) and 0.35 (15%) in CCSD(T). So ωB97M-V missed our pass mark (0.5 eV and 15%). On the 26 reactions by which the slabs' methods were checked, the mean absolute error was 0.72 eV (21% of the mean size) in ωB97M-V, 0.85 (25%) in ωB97M(2) and 0.32 (9.4%) in CCSD(T). On the 3 that burn ligands, the mean absolute error was 1.68 eV (2.7% of the mean size) in ωB97M-V, 1.68 (2.7%) in ωB97M(2) and 0.32 (2.1%) in CCSD(T) (on the 1 that gave a value). No scored case had Rh or Ir. The double hybrid ωB97M(2) can break down on Ni and Co complexes: it gives 4.0 eV for Ni(CO)4 → Ni + 4 CO, over twice CCSD(T)'s 1.9. No scored case had Co.", "enthalpy_at_25_°C_eV": {"ωB97M-V": -0.06, "ωB97M(2)": 1.63}}}, "doses": [{"dose": "CoCp2", "sum": "CoCp2(g) + 2 CCHCC* → Co(s) + 2 CpH(g) + 8 C*", "steps": [{"step": "CoCp2(g) → CoCp2*", "rev-vdW-DF2": [-1.39, 0.0, 3.8, 3.7, 3.7], "r²SCAN+rVV10": [-1.31, 0.0, 3.8, 3.7, 3.7], "optB88-vdW": [-1.42, 0.0, 3.8, 3.7, 3.7], "RPBE": [-0.11, 0.0, -0.6, -0.5, -0.4]}, {"step": "CoCp2* → Co(cyclo[CCHCHCHCH])(Cp)* + H*", "rev-vdW-DF2": [-1.62, 0.27, 11.1, 11.3, 11.5], "r²SCAN+rVV10": [-1.8, 0.34, 10.3, 10.6, 10.9], "optB88-vdW": [-1.44, 0.4, 9.7, 10.2, 10.5], "RPBE": [-0.49, 0.69, 6.6, 7.6, 8.3], "bonds_at_the_saddle": "C–H 1.52 Å", "log10_prefactor": 13.7}, {"step": "Co(cyclo[CCHCHCHCH])(Cp)* → Co(Cp)* + cyclo[CCHCHCHCH]*", "rev-vdW-DF2": [0.67, 0.8, 4.9, 6.3, 7.4], "r²SCAN+rVV10": [0.78, 0.78, 5.6, 7.0, 7.9], "optB88-vdW": [0.64, 0.76, 5.3, 6.7, 7.6], "RPBE": [0.47, 0.68, 6.1, 7.4, 8.3], "bonds_at_the_saddle": "Co–C 2.89 Å", "log10_prefactor": 13.3}, {"step": "Co(Cp)* → Co* + (Cp)*", "rev-vdW-DF2": [0.11, 0.52, 7.3, 8.1, 8.6], "r²SCAN+rVV10": [0.1, 0.55, 7.0, 7.9, 8.5], "optB88-vdW": [0.24, 0.66, 5.8, 6.9, 7.6], "RPBE": [0.72, 1.23, -0.3, 1.8, 3.3], "bonds_at_the_saddle": "Co–C 2.63 Å", "log10_prefactor": 12.6}, {"step": "CCHCC* → CHC* + C2*", "times": "2", "rev-vdW-DF2": [0.23, 1.18, 1.1, 3.3, 4.8], "r²SCAN+rVV10": [0.07, 1.17, 1.2, 3.4, 4.9], "optB88-vdW": [0.24, 1.2, 0.9, 3.1, 4.6], "RPBE": [0.28, 1.25, 0.4, 2.7, 4.3], "bonds_at_the_saddle": "C–C 1.99 Å", "log10_prefactor": 13.7}, {"step": "CHC* → C2* + H*", "times": "2", "rev-vdW-DF2": [0.48, 1.22, 1.7, 3.8, 5.3], "r²SCAN+rVV10": [0.34, 1.28, 1.1, 3.3, 4.9], "optB88-vdW": [0.49, 1.25, 1.4, 3.5, 5.1], "RPBE": [0.53, 1.31, 0.8, 3.1, 4.7], "bonds_at_the_saddle": "C–H 1.69 Å", "log10_prefactor": 14.6}, {"step": "cyclo[CCHCHCHCH]* + H* → (Cp)*", "rev-vdW-DF2": [-0.62, 0.5, 8.3, 9.3, 9.9], "r²SCAN+rVV10": [-0.69, 0.68, 6.4, 7.7, 8.6], "optB88-vdW": [-0.66, 0.51, 8.2, 9.2, 9.9], "RPBE": [-0.69, 0.52, 8.1, 9.1, 9.7], "bonds_at_the_saddle": "C–H 1.81 Å", "log10_prefactor": 13.7}, {"step": "(Cp)* + H* → CpH*", "times": "2", "rev-vdW-DF2": [0.6, 0.84, 3.9, 5.5, 6.6], "r²SCAN+rVV10": [0.61, 0.91, 3.1, 4.8, 6.0], "optB88-vdW": [0.55, 0.88, 3.5, 5.1, 6.3], "RPBE": [0.48, 0.85, 3.7, 5.3, 6.5], "bonds_at_the_saddle": "C–H 1.42 Å", "log10_prefactor": 12.8}, {"step": "CpH* → CpH(g)", "times": "2", "rev-vdW-DF2": [1.7, 1.7, -0.3, 2.8, 4.9], "r²SCAN+rVV10": [1.83, 1.83, -1.7, 1.6, 3.9], "optB88-vdW": [1.56, 1.56, 1.2, 4.0, 6.0], "RPBE": [0.16, 0.16, 13.0, 13.1, 13.1], "log10_prefactor": 17.7}, {"step": "C2* → 2 C*", "times": "4", "rev-vdW-DF2": [0.29, 1.45, -2.0, 0.7, 2.5], "r²SCAN+rVV10": [1.29, 2.15, -9.4, -5.5, -2.7], "optB88-vdW": [0.31, 1.49, -2.4, 0.3, 2.2], "RPBE": [0.58, 1.64, -4.0, -1.0, 1.1], "bonds_at_the_saddle": "C–C 1.90 Å", "log10_prefactor": 13.4}, {"step": "Co* → Co(s)", "reaction_energy_eV": {"rev-vdW-DF2": -1.03, "r²SCAN+rVV10": -0.95, "optB88-vdW": -0.98, "RPBE": -0.94}}]}, {"dose": "(CH3)2NNH2", "sum": "1/3 (CH3)2NNH2(g) + 8 C* → 2 CCHCC* + 2/3 HCN(g)", "steps": [{"step": "(CH3)2NNH2(g) → (CH3)2NNH2*", "times": "1/3", "rev-vdW-DF2": [-1.32, 0.0, 5.0, 5.0, 4.9], "r²SCAN+rVV10": [-1.51, 0.0, 5.0, 5.0, 4.9], "optB88-vdW": [-1.35, 0.0, 5.0, 5.0, 4.9], "RPBE": [-0.09, 0.0, 0.5, 0.5, 0.6]}, {"step": "(CH3)2NNH2* → CH3N(CH2)NH2* + H*", "times": "1/3", "rev-vdW-DF2": [-0.16, 0.79, 5.8, 7.0, 7.9], "r²SCAN+rVV10": [-0.15, 0.89, 4.7, 6.1, 7.1], "optB88-vdW": [-0.04, 0.89, 4.7, 6.1, 7.1], "RPBE": [0.13, 1.0, 3.5, 5.2, 6.3], "bonds_at_the_saddle": "C–H 1.50 Å", "log10_prefactor": 13.9}, {"step": "CH3N(CH2)NH2* → CH3N(CH)NH2* + H*", "times": "1/3", "rev-vdW-DF2": [-0.12, 0.51, 9.1, 9.9, 10.4], "r²SCAN+rVV10": [-0.09, 0.59, 8.3, 9.2, 9.8], "optB88-vdW": [-0.04, 0.6, 8.2, 9.1, 9.7], "RPBE": [-0.02, 0.61, 8.1, 9.0, 9.7], "bonds_at_the_saddle": "C–H 1.63 Å", "log10_prefactor": 14.3}, {"step": "CH3N(CH)NH2* → CH3NCH* + NH2*", "times": "1/3", "rev-vdW-DF2": [-1.55, 0.43, 9.4, 10.1, 10.6], "r²SCAN+rVV10": [-1.66, 0.62, 7.4, 8.4, 9.2], "optB88-vdW": [-1.62, 0.34, 10.3, 10.8, 11.2], "RPBE": [-1.59, 0.4, 9.7, 10.4, 10.9], "bonds_at_the_saddle": "N–N 1.87 Å", "log10_prefactor": 13.9}, {"step": "CH3NCH* → CH3N* + CH*", "times": "1/3", "rev-vdW-DF2": [-0.42, 0.9, 4.0, 5.6, 6.7], "r²SCAN+rVV10": [-0.02, 1.06, 2.3, 4.2, 5.6], "optB88-vdW": [-0.42, 0.93, 3.7, 5.4, 6.5], "RPBE": [-0.27, 1.03, 2.6, 4.5, 5.8], "bonds_at_the_saddle": "C–N 1.93 Å", "log10_prefactor": 13.5}, {"step": "CH3N* → CH2N* + H*", "times": "1/3", "rev-vdW-DF2": [0.08, 0.71, 6.3, 7.4, 8.2], "r²SCAN+rVV10": [-0.07, 0.63, 7.2, 8.2, 8.8], "optB88-vdW": [0.14, 0.8, 5.4, 6.6, 7.5], "RPBE": [0.23, 0.87, 4.6, 6.0, 7.0], "bonds_at_the_saddle": "C–H 1.50 Å", "log10_prefactor": 13.7}, {"step": "CH2N* → HCN* + H*", "times": "1/3", "rev-vdW-DF2": [-0.21, 0.81, 6.0, 7.3, 8.2], "r²SCAN+rVV10": [-0.38, 0.88, 5.3, 6.7, 7.7], "optB88-vdW": [-0.11, 0.9, 5.1, 6.5, 7.5], "RPBE": [-0.08, 0.93, 4.8, 6.3, 7.3], "bonds_at_the_saddle": "C–H 1.55 Å", "log10_prefactor": 14.4}, {"step": "NH2* → NH* + H*", "times": "1/3", "rev-vdW-DF2": [-0.47, 0.68, 7.5, 8.5, 9.1], "r²SCAN+rVV10": [-0.31, 0.76, 6.7, 7.8, 8.5], "optB88-vdW": [-0.42, 0.76, 6.6, 7.7, 8.5], "RPBE": [-0.29, 0.81, 6.1, 7.3, 8.1], "bonds_at_the_saddle": "N–H 1.35 Å", "log10_prefactor": 14.4}, {"step": "CH* → C* + H*", "times": "1/3", "rev-vdW-DF2": [0.28, 1.03, 3.3, 5.1, 6.3], "r²SCAN+rVV10": [0.4, 1.22, 1.3, 3.4, 4.9], "optB88-vdW": [0.33, 1.09, 2.7, 4.5, 5.9], "RPBE": [0.44, 1.2, 1.6, 3.6, 5.1], "bonds_at_the_saddle": "C–H 1.66 Å", "log10_prefactor": 14.2}, {"step": "NH* → H* + N*", "times": "1/3", "rev-vdW-DF2": [0.06, 1.19, 2.1, 4.1, 5.5], "r²SCAN+rVV10": [0.38, 1.5, -1.3, 1.3, 3.1], "optB88-vdW": [0.1, 1.23, 1.6, 3.6, 5.1], "RPBE": [0.2, 1.3, 0.8, 3.0, 4.6], "bonds_at_the_saddle": "N–H 1.49 Å", "log10_prefactor": 14.5}, {"step": "2 C* → C2*", "times": "4", "rev-vdW-DF2": [-0.29, 1.16, 1.1, 3.2, 4.8], "r²SCAN+rVV10": [-1.29, 0.87, 4.3, 5.9, 7.0], "optB88-vdW": [-0.31, 1.18, 0.9, 3.1, 4.6], "RPBE": [-0.58, 1.06, 2.2, 4.2, 5.5], "bonds_at_the_saddle": "C–C 1.90 Å", "log10_prefactor": 13.5}, {"step": "C2* + H* → CHC*", "times": "2", "rev-vdW-DF2": [-0.48, 0.74, 5.9, 7.3, 8.3], "r²SCAN+rVV10": [-0.34, 0.94, 3.8, 5.6, 6.8], "optB88-vdW": [-0.49, 0.76, 5.7, 7.1, 8.1], "RPBE": [-0.53, 0.78, 5.5, 7.0, 8.0], "bonds_at_the_saddle": "C–H 1.69 Å", "log10_prefactor": 13.9}, {"step": "CHC* + C2* → CCHCC*", "times": "2", "rev-vdW-DF2": [-0.23, 0.95, 2.9, 4.7, 5.9], "r²SCAN+rVV10": [-0.07, 1.1, 1.3, 3.3, 4.8], "optB88-vdW": [-0.24, 0.97, 2.7, 4.5, 5.8], "RPBE": [-0.28, 0.98, 2.6, 4.4, 5.7], "bonds_at_the_saddle": "C–C 1.99 Å", "log10_prefactor": 13.0}, {"step": "C* + N* → CN*", "times": "1/3", "rev-vdW-DF2": [-0.22, 1.63, -3.7, -0.7, 1.4], "r²SCAN+rVV10": [-1.23, 1.17, 1.2, 3.4, 4.9], "optB88-vdW": [-0.25, 1.64, -3.8, -0.8, 1.4], "RPBE": [-0.56, 1.47, -2.0, 0.7, 2.6], "bonds_at_the_saddle": "C–N 1.82 Å", "log10_prefactor": 13.6}, {"step": "CN* + H* → HCN*", "times": "1/3", "rev-vdW-DF2": [-0.03, 0.89, 4.2, 5.9, 7.0], "r²SCAN+rVV10": [0.04, 1.07, 2.4, 4.3, 5.7], "optB88-vdW": [-0.03, 0.91, 4.0, 5.7, 6.9], "RPBE": [-0.04, 0.91, 4.0, 5.7, 6.9], "bonds_at_the_saddle": "C–H 1.60 Å", "log10_prefactor": 13.7}, {"step": "HCN* → HCN(g)", "times": "2/3", "rev-vdW-DF2": [1.91, 1.91, -3.1, 0.4, 2.8], "r²SCAN+rVV10": [2.08, 2.08, -4.9, -1.1, 1.5], "optB88-vdW": [1.76, 1.76, -1.4, 1.7, 3.9], "RPBE": [1.01, 1.01, 6.5, 8.3, 9.5], "log10_prefactor": 17.2}]}]}, "competing_reactions": {"fastest_steps_of_each_reactant_and_ligand": {"CoCp2*": [{"step": "CoCp2* → Co(cyclo[CCHCHCHCH])(Cp)* + H*", "values": "as above"}, {"step": "CoCp2* → CoCp2(g)", "rev-vdW-DF2": [1.39, 1.39, 3.7, 6.0, 7.7], "r²SCAN+rVV10": [1.31, 1.31, 4.5, 6.7, 8.3], "optB88-vdW": [1.42, 1.42, 3.4, 5.8, 7.4], "RPBE": [0.11, 0.11, 13.0, 13.1, 13.1], "log10_prefactor": 18.3}, {"step": "CoCp2* → Co(Cp)* + (Cp)*", "rev-vdW-DF2": [-1.57, 1.0, 3.2, 4.7, 5.8], "r²SCAN+rVV10": [-1.7, 0.91, 4.0, 5.4, 6.5], "optB88-vdW": [-1.46, 1.12, 1.8, 3.6, 4.9], "RPBE": [-0.71, 1.58, -3.0, -0.4, 1.5], "bonds_at_the_saddle": "Co–C 2.00 Å", "log10_prefactor": 13.5}], "(CH3)2NNH2*": [{"step": "(CH3)2NNH2* → CH3N(CH2)NH2* + H*", "values": "as above"}, {"step": "(CH3)2NNH2* → (CH3)2NNH2(g)", "rev-vdW-DF2": [1.32, 1.32, 4.5, 6.8, 8.3], "r²SCAN+rVV10": [1.51, 1.51, 2.5, 5.1, 6.9], "optB88-vdW": [1.35, 1.35, 4.2, 6.5, 8.1], "RPBE": [0.09, 0.09, 13.0, 13.1, 13.1], "log10_prefactor": 18.3}], "(Cp)*": [{"step": "(Cp)* → CHCHCHCHCH*", "rev-vdW-DF2": [0.26, 0.79, 4.8, 6.2, 7.1], "r²SCAN+rVV10": [0.16, 0.94, 3.3, 4.9, 6.0], "optB88-vdW": [0.36, 0.86, 4.1, 5.6, 6.6], "RPBE": [0.47, 0.93, 3.3, 4.9, 6.1], "bonds_at_the_saddle": "C–C 2.02 Å", "log10_prefactor": 13.1}, {"step": "(Cp)* → cyclo[CCHCHCHCH]* + H*", "rev-vdW-DF2": [0.62, 1.12, 3.0, 4.9, 6.2], "r²SCAN+rVV10": [0.69, 1.36, 0.4, 2.7, 4.4], "optB88-vdW": [0.66, 1.16, 2.5, 4.5, 5.8], "RPBE": [0.69, 1.21, 2.0, 4.0, 5.5], "bonds_at_the_saddle": "C–H 1.81 Å", "log10_prefactor": 14.7}]}, "the_precursor_alone": {"about": "One dose and purge of the precursor on the clean face at 400 °C, in rev-vdW-DF2's simulation.", "gases_given_off_less_taken_up_per_nm2": {"H2(g)": 6.7, "CoCp2(g)": -1.6, "C2H2(g)": 0.017}, "left_on_each_nm2": {"C*": 4.5, "CCHCC*": 3.0}, "one_of_its_routes": "CoCp2(g) → Co(s) + 2 CCHCC* + 4 H2(g) + 2 C*", "steps": [{"step": "CoCp2(g) → CoCp2*", "values": "as above"}, {"step": "CoCp2* → Co(cyclo[CCHCHCHCH])(Cp)* + H*", "values": "as above"}, {"step": "Co(cyclo[CCHCHCHCH])(Cp)* → Co(Cp)* + cyclo[CCHCHCHCH]*", "values": "as above"}, {"step": "Co(Cp)* → Co* + (Cp)*", "values": "as above"}, {"step": "(Cp)* → CHCHCHCHCH*", "values": "as above"}, {"step": "cyclo[CCHCHCHCH]* → CHCHCHCHC*", "rev-vdW-DF2": [-0.53, 0.38, 8.8, 9.4, 9.9], "r²SCAN+rVV10": [-0.41, 0.42, 8.3, 9.0, 9.5], "optB88-vdW": [-0.5, 0.46, 7.9, 8.7, 9.3], "RPBE": [-0.4, 0.49, 7.5, 8.4, 9.0], "bonds_at_the_saddle": "C–C 1.86 Å", "log10_prefactor": 12.7}, {"step": "CHCHCHCHCH* → CHCHCHCHC* + H*", "rev-vdW-DF2": [-0.18, 0.32, 10.5, 11.0, 11.4], "r²SCAN+rVV10": [0.11, 0.69, 6.6, 7.8, 8.6], "optB88-vdW": [-0.21, 0.32, 10.5, 11.0, 11.4], "RPBE": [-0.18, 0.37, 10.0, 10.6, 11.0], "bonds_at_the_saddle": "C–H 1.63 Å", "log10_prefactor": 13.9}, {"step": "CHCHCHCHC* → CCHCHCHC* + H*", "times": "2", "rev-vdW-DF2": [-0.33, 0.26, 11.5, 11.9, 12.1], "r²SCAN+rVV10": [-0.3, 0.42, 9.8, 10.4, 10.9], "optB88-vdW": [-0.4, 0.25, 11.6, 11.9, 12.2], "RPBE": [-0.6, 0.25, 11.6, 11.9, 12.1], "bonds_at_the_saddle": "C–H 1.60 Å", "log10_prefactor": 14.1}, {"step": "CCHCHCHC* → CCHCCHC* + H*", "times": "2", "rev-vdW-DF2": [0.49, 0.98, 3.8, 5.4, 6.5], "r²SCAN+rVV10": [0.73, 1.3, 0.4, 2.6, 4.1], "optB88-vdW": [0.69, 1.2, 1.5, 3.5, 4.8], "RPBE": [1.01, 1.53, -2.0, 0.6, 2.4], "bonds_at_the_saddle": "C–H 1.63 Å", "log10_prefactor": 14.0}, {"step": "CCHCCHC* → CCHC* + CHC*", "times": "2", "rev-vdW-DF2": [0.32, 1.21, 1.0, 3.2, 4.7], "r²SCAN+rVV10": [0.24, 1.17, 1.5, 3.6, 5.1], "optB88-vdW": [0.35, 1.25, 0.6, 2.9, 4.5], "RPBE": [0.33, 1.27, 0.4, 2.7, 4.3], "bonds_at_the_saddle": "C–C 2.08 Å", "log10_prefactor": 13.8}, {"step": "CCHC* → CHC* + C*", "times": "2", "rev-vdW-DF2": [0.11, 1.08, 2.3, 4.3, 5.6], "r²SCAN+rVV10": [0.18, 1.13, 1.8, 3.8, 5.3], "optB88-vdW": [0.13, 1.1, 2.1, 4.1, 5.5], "RPBE": [0.26, 1.2, 1.0, 3.2, 4.7], "bonds_at_the_saddle": "C–C 2.02 Å", "log10_prefactor": 13.7}, {"step": "CHC* → C2* + H*", "times": "2", "values": "as above"}, {"step": "CHC* + C2* → CCHCC*", "times": "2", "values": "as above"}, {"step": "2 H* → H2*, with no saddle by assumption", "times": "4", "note": "Many starts of H2* fell apart as they relaxed on the learned potential PET-MAD, so the simulation lets it split and rejoin with no saddle, beside any path that has one. DFT didn't test that.", "reaction_energy_eV": {"rev-vdW-DF2": 0.81, "r²SCAN+rVV10": 0.94, "optB88-vdW": 0.78, "RPBE": 0.78}}, {"step": "H2* → H2(g)", "times": "4", "rev-vdW-DF2": [0.29, 0.29, 11.6, 12.0, 12.3], "r²SCAN+rVV10": [0.34, 0.34, 11.0, 11.6, 11.9], "optB88-vdW": [0.22, 0.22, 12.4, 12.7, 12.9], "RPBE": [0.02, 0.02, 13.0, 13.1, 13.1], "log10_prefactor": 14.6}, {"step": "Co* → Co(s)", "values": "as above"}]}, "by_thermodynamics": {"about": "Each reactant's most favourable overall reaction by itself or with the film, whatever its rate, among the calculated solids and this network's gases, by rev-vdW-DF2's free energy at 300 °C.", "CoCp2": {"reaction": "CoCp2(g) → Co(s) + 15/2 C(s) + 5/2 CH4(g)", "electronic energy, and free energy at 200, 300 and 400 °C with each gas at 1 bar, in eV": {"rev-vdW-DF2": [-4.98, -5.65, -5.78, -5.89], "r²SCAN+rVV10": [-5.1, -5.76, -5.89, -6.0], "optB88-vdW": [-5.12, -5.78, -5.91, -6.03], "RPBE": [-3.95, -4.61, -4.74, -4.86]}, "agreement": "The functionals agree on the sign at 300 °C, where they differ by up to 1.17 eV, or 21% of its mean size."}, "(CH3)2NNH2": {"reaction": "(CH3)2NNH2(g) → N2(g) + 2 CH4(g)", "electronic energy, and free energy at 200, 300 and 400 °C with each gas at 1 bar, in eV": {"rev-vdW-DF2": [-1.71, -3.26, -3.54, -3.81], "r²SCAN+rVV10": [-1.76, -3.32, -3.59, -3.87], "optB88-vdW": [-1.83, -3.38, -3.66, -3.94], "RPBE": [-2.3, -3.86, -4.13, -4.41]}, "agreement": "The functionals agree on the sign at 300 °C, where they differ by up to 0.59 eV, or 16% of its mean size."}}, "decomposition_in_the_gas": {"method": "Single points in Gaussian bases in our DFT code, on PBE0-D3(BJ) structures, for the single steps that a search with the learned potential OrbMol-v2 found likeliest. Saddles have transition-state theory's rates, and bonds that break without one a ceiling, from rejoining at every collision. The rates are for 10 Pa of the vapour in 100 Pa of N2, and are forward ones alone, so less is lost where the products rejoin. Surfaces, chains and routes of several steps aren't counted, and can be far faster. Against 5 measured rates of silanes' and aluminium alkyls' eliminations at high pressure, the rates were off by a mean factor of 18.1 in ωB97M-V, 19.8 in PBE0-D3(BJ) and 86.0 in r²SCAN-D4. As free-energy barriers, in ωB97M-V, 8 differences between them of over 0.2 eV (0.68 on average) were 29% off, and 100% had the right sign. So ωB97M-V missed our pass mark (tenfold, with differences under 50% off and 85% right in sign). No transition metal's rate was checked, nor the slowing at low pressure. These rates aren't in the simulation.", "CoCp2": {"fastest_at_400_°C": "CoCp2 → CoCp + Cp", "doubts": ["Some of these results are doubtful; see the notes after them."], "log10 of a ceiling on the calculated channels' forward rate per second at 200, 300 and 400 °C": {"ωB97M-V": [-18.3, -11.6, -6.9], "PBE0-D3(BJ)": [-18.1, -11.4, -6.7], "r²SCAN-D4": [-22.8, -15.3, -10.0], "ωB97M(2)": [-30.3, -21.5, -15.3], "CCSD(T)": [-26.1, -18.1, -12.4]}, "notes_on_the_results": {"doubts": ["ωB97M-V's energy of CoCp2 → CoCp + Cp is 71 kJ/mol below CCSD(T)'s 435 (both electronic), so the main value is unsure.", "The energy of CoCp2 → CoCp + Cp by ωB97M(2) lies 68 kJ/mol outside the other functionals' 361 to 404 (all electronic). Either side may be wrong."]}}, "(CH3)2NNH2": {"fastest_at_400_°C": "(CH3)2NNH2 → N(CH3)2 + NH2", "log10 of a ceiling on the calculated channels' forward rate per second at 200, 300 and 400 °C": {"ωB97M-V": [-9.6, -4.9, -1.7], "PBE0-D3(BJ)": [-8.5, -4.0, -1.1], "r²SCAN-D4": [-6.3, -2.5, 0.1], "ωB97M(2)": [-10.2, -5.3, -2.0], "CCSD(T)": [-9.4, -4.7, -1.6]}}}}, "simulated_growth": {"about": "Simulated every 25 °C. Growth is the metal's atoms a nm² in the last cycle, and counts from 0.15. It's unlimited, as in chemical vapour deposition, if it's over 30 or if a dose of the precursor by itself still deposits over a quarter as much after 200 to 1,900 s of it, on the shared steps, which lack any traps or routes that this cycle's add. That deposit may then still be changing, by tenfold or more. What one reactant deposits otherwise is named at about that share, and etching is a net loss of the metal. Such rates assume an endless supply of gas. Self-limited growth needn't be saturated, since the cycle may clear the residues that stop a reactant by itself. A window is where growth is self-limited, the metal's share of the deposit is within 9 at.% of the film's, the precursor doesn't go on depositing with its residues, and no foreign solid is named. One is named only if it's favoured at the end of every dose (in unlimited growth, of the precursor's), among the elements and the incomplete set of compounds, nearly all binary, that were calculated. The face also has to hold over one atom a nm² of each of its foreign elements, even if only in whole ligands, so a solid may be favoured within a window too. Of several, the one that gains most for each of its atoms is named, though another may be more stable. Where the cycles swing, and no solid passes that test in all of them, one that passes it in over half of them is named. All four functionals put every checked deposition from a halide, a carbonyl or RuO4 too far uphill, by about half of its enthalpy's mean size, so a lack of growth, or etching, may be false even where they agree.", "doubt": "The precursor's carbon has no sink in the model's main runs, so any that stays shuts the face, and limits the growth by assumption. A lack of deposition by the precursor alone, or a window's upper end, is therefore no sign that it's stable. In the other limit, if its carbon can also become graphite with no barrier, which may be too easy, the precursor alone first goes on depositing at 200 °C in rev-vdW-DF2. Only bare C atoms and chains become graphite, so any other fragments can jam the face, and delay that by over 100 K. Near or below the simulated amounts of C*, DFT's layers rebuild the face or react, so their saturation is unsure, and a real face may go on reacting.", "rev-vdW-DF2": {"outcomes": {"50 to 650 °C": "no growth of Co, with solid C favoured"}, "°C": [100, 150, 200, 250, 300, 350, 400], "Co in a cycle": [0, 0, 0, 0, 0, 0, 0], "Co from the precursor alone, with no sink for its carbon": [0.0098, 0, 0, 0, 0, 0, 0], "Co from the precursor alone, if its residues can form solids, and its carbon graphite, with no barrier": [0.0098, 0, 0.82, 2.5, 12, 330, 4500], "C left in broken ligands by its first dose": [10, 15, 16, 16, 16, 16, 16], "at_400_°C_where_the_cycles_give_no_growth": {"left_on_each_nm2": {"C*": 6.6, "CCHCC*": 2.3}}}, "r²SCAN+rVV10": {"outcomes": {"50 to 650 °C": "no growth of Co, with solid C favoured"}, "°C": [100, 150, 200, 250, 300, 350, 400], "Co in a cycle": [0, 0, 0, 0, 0, 0, 0], "Co from the precursor alone, with no sink for its carbon": [0, 0.0078, 0, 0, 0, 0, 0], "Co from the precursor alone, if its residues can form solids, and its carbon graphite, with no barrier": [0, 0.0078, 0, 0.51, 3.3, 38, 400], "where_the_layer_swings_from_cycle_to_cycle_so_that_the_last_ones'_mean_is_given": "650 °C", "C left in broken ligands by its first dose": [9.5, 11, 16, 16, 16, 17, 17], "at_400_°C_where_the_cycles_give_no_growth": {"left_on_each_nm2": {"CCHCC*": 4.0, "C*": 0.88, "C2*": 0.097}, "most_limiting_step": "The face is still slowly filling with C, of which the doses remove less than they bring."}}, "optB88-vdW": {"outcomes": {"50 to 650 °C": "no growth of Co, with solid C favoured"}, "°C": [100, 150, 200, 250, 300, 350, 400], "Co in a cycle": [0, 0, 0, 0, 0, 0, 0], "Co from the precursor alone, with no sink for its carbon": [0, 0, 0, 0, 0, 0, 0], "Co from the precursor alone, if its residues can form solids, and its carbon graphite, with no barrier": [0, 0, 0, 1.4, 4.7, 63, 670], "C left in broken ligands by its first dose": [11, 16, 16, 16, 16, 16, 16], "at_400_°C_where_the_cycles_give_no_growth": {"left_on_each_nm2": {"C*": 4.9, "CCHCC*": 2.9}}}, "RPBE": {"outcomes": {"50 to 550 °C": "no growth of Co", "575 to 650 °C": "no growth of Co, with solid C favoured"}, "°C": [100, 150, 200, 250, 300, 350, 400], "Co in a cycle": [0, 0, 0, 0, 0, 0, 0], "Co from the precursor alone, with no sink for its carbon": [0, 0, 0, 0, 0, 0, 0], "Co from the precursor alone, if its residues can form solids, and its carbon graphite, with no barrier": [0, 0, 0, 0, 0, 0, 0], "C left in broken ligands by its first dose": [0, 0, 0, 0, 0, 0, 0], "at_400_°C_where_the_cycles_give_no_growth": {"left_on_each_nm2": {"C*": 0.13}, "most_limiting_step": "CoCp2* → Co(cyclo[CCHCHCHCH])(Cp)* + H*, in the dose and purge of CoCp2. Its barrier on the bare face is 0.69 eV. Made ten times faster both ways, it raises the growth a few cycles later from 0.00016 to 0.0016, the most of 26 tried that pile up no residue. Over the last 20 of 200 more cycles the mean growth is 0.00077 with that haste, and 0.00015 without."}}, "rev-vdW-DF2, if every adsorbate crowds every other": {"50 to 650 °C": "no growth of Co, with solid C favoured"}}, "one_simulated_cycle": {"about": "Cycle 100 of rev-vdW-DF2's simulation at 400 °C, on each nm². Only the largest amounts are given.", "doses": [{"dose": "CoCp2", "gases_given_off_less_taken_up": {}, "left_after_its_purge": {"C*": 6.5, "CCHCC*": 2.3}}, {"dose": "(CH3)2NNH2", "gases_given_off_less_taken_up": {}, "left_after_its_purge": {"C*": 6.6, "CCHCC*": 2.3}}]}, "simulated_window_up_to_400_°C": {"rev-vdW-DF2": "none", "r²SCAN+rVV10": "none", "optB88-vdW": "none", "RPBE": "none", "agreement": "No functional has one.", "rev-vdW-DF2, if every adsorbate crowds every other": "none", "rev-vdW-DF2, if the steps whose tops weren't found have no barrier": "none"}}